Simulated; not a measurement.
{"material": "amorphous SiO₂/largely crystalline HfO₂ with an oxide layer of Bi", "family": "dipole layers between amorphous silica and largely crystalline hafnia", "design": {"dopant": "Bi", "codopant": null, "share": 50}, "added_cations_1e14_per_cm2": {"Bi": 7.26}, "method": "Learned potentials made this structure. NEP89 quenched the two films, and PET-MAD relaxed them, and then, with every mass set to 25 u, melted the middle of the stack at 5000 K, held it at 3200 K for 4.5 ps, cooled it to 1400 K in 9 ps and then to 100 K, and relaxed it. r²SCAN at 500 eV (PAW, Γ point, dipole correction) then relaxed it for up to 12 steps, towards 0.12 eV/Å. Atoms tagged 0 stayed where the potentials put them, and those tagged 2 moved as one body. The undoped stacks' and crystalline oxides' values were calculated beforehand in the DFT code, with the same PAW files. A threshold shift is the vacuum step of a blank, which is the same stack with a layer of HfO₂, less this stack's.", "check_against_measurements": "This method missed its check: for six elements, differences between mean shifts were 0.32 V off, where 0.25 was allowed and predicting no change gives 0.44. That supports a large change's direction, and not its size. The other quantities are unchecked. No measured shift was compared for Bi.", "limits": "There is no silicon channel, gate metal or fixed charge, and the layer was put at the interface by hand. The potentials have no explicit long-range electrostatics. PET-MAD's energies favour large dipoles more than r²SCAN's do, so it probably exaggerates differences between layers. The slab's free faces can set its gap. The melt's height is fixed by an assumed volume for each oxide, which the added thickness mostly repeats.", "note": "This is one small glass. Its step scatters from glass to glass by 0.6 to 1.2 V, depending on the layer, so only the mean of many is a prediction. A state's shares are as the DFT code divides it among the atoms, and another division would give other shares.", "zero_of_the_shifts": "The blank only adds HfO₂ to HfO₂, which should shift nothing, yet its vacuum step lies 0.26 ± 0.05 V from that of the stack with no layer, for an unknown cause. So the zero of these shifts is unsure by about that much, and those from the blank were mostly more negative than the measured ones.", "threshold_shift_of_all_cells_V": {"mean": -0.673, "standard_error": 0.064, "cells": 128, "mean_from_the_stack_with_no_layer": -0.408}, "r2SCAN": {"vacuum_step_hafnia_less_silica_eV": -1.766, "slab_gap_eV": 3.771, "highest_filled_state_shares": {"O": 0.96, "Si": 0.03, "Hf": 0.0, "Bi": 0.01}, "lowest_empty_state_shares": {"O": 0.44, "Si": 0.0, "Hf": 0.1, "Bi": 0.46}, "threshold_shift_V": -0.064, "largest_force_left_eV_per_angstrom": 0.091, "dopants": {"Bi": {"effective_coordination_number": 3.38, "oxygen_bond_angstrom": 2.162, "share_of_its_oxygens_on_Si": 0.41, "share_of_its_oxygens_on_Hf": 0.5}}, "Si_O_Si_bridges": 42, "oxygens_on_one_Si": 12, "O_O_bonds": 0}, "structure_from_the_learned_potentials": {"cell_angstrom": [10.5, 10.5, 30.0], "elements": "O O Si O O Si O O O O Si Si O Si O O Si Si Si O Si O O O Si Si O O O O Si Si O O O O Si O O O O O Si O Si Si O Si O O O O Si O O O O O O O O Si O Si Si Si O O Si O O O O O Hf O O O O O O Hf Hf Hf Hf O Hf Hf O O O O O O O Hf O Hf O O O O O O Hf O Hf Hf O O Hf O Hf O O O O O Hf Hf Hf O O Hf O O O Hf O O O Hf Hf O O Hf O O O O Hf Hf O O O Bi O Bi O O Bi Bi Bi O O Bi O O Bi O Bi O O O", "tags": "10011100110111100111001010010100011010000001010000110001011001111111010121122121211112211111222221211221122211222122111111112222111221221211222211111111111111111111", "positions_angstrom": [[2.66, 5.918, 11.879], [4.109, 6.675, 7.597], [1.584, 4.051, 8.121], [8.625, 10.388, 12.627], [5.499, 5.357, 11.966], [2.517, 4.66, 10.877], [2.352, 7.379, 5.844], [8.678, 5.124, 7.738], [4.186, 1.997, 10.643], [8.846, 3.181, 9.803], [1.629, 8.667, 6.565], [5.135, 4.563, 13.376], [9.219, 5.411, 20.178], [1.086, 8.375, 9.72], [3.863, 8.318, 12.511], [1.655, 8.47, 8.191], [7.398, 9.168, 8.654], [4.016, 6.439, 15.503], [7.602, 10.195, 11.411], [6.384, 3.484, 10.494], [3.836, 0.393, 6.422], [2.869, 3.189, 7.653], [4.571, 3.05, 13.055], [0.127, 3.354, 7.956], [2.588, 7.53, 11.885], [7.943, 5.652, 6.374], [7.91, 9.407, 5.554], [0.061, 7.197, 10.31], [6.96, 10.434, 7.733], [2.53, 7.982, 10.361], [5.672, 6.67, 8.017], [6.789, 10.482, 6.113], [5.194, 10.15, 5.872], [2.03, 1.107, 9.604], [0.45, 9.673, 10.423], [5.534, 3.272, 6.779], [10.34, 7.034, 11.941], [0.074, 8.82, 6.077], [6.182, 8.06, 8.713], [6.534, 6.389, 6.686], [7.602, 4.289, 5.501], [2.514, 9.981, 6.17], [3.943, 3.288, 6.423], [4.202, 10.051, 10.5], [9.007, 8.393, 6.279], [4.783, 9.604, 11.952], [3.984, 0.674, 8.028], [2.973, 6.073, 6.591], [8.116, 2.613, 7.404], [3.692, 1.853, 5.668], [2.518, 7.066, 15.679], [1.46, 4.49, 9.7], [9.042, 3.619, 8.252], [3.614, 4.779, 5.769], [7.008, 1.477, 5.468], [3.912, 4.548, 10.103], [8.846, 6.849, 5.727], [4.988, 7.673, 15.05], [4.0, 5.329, 14.28], [8.65, 8.45, 7.878], [5.913, 5.393, 8.985], [3.616, 0.823, 9.623], [7.234, 1.197, 10.914], [7.726, 2.735, 10.907], [3.485, 2.278, 12.092], [5.463, 4.762, 10.412], [6.456, 4.516, 14.329], [8.351, 3.146, 12.323], [7.038, 2.917, 6.238], [8.101, 9.514, 10.038], [1.665, 5.462, 7.342], [6.338, 9.226, 11.767], [0.442, 5.976, 24.525], [4.494, 5.797, 16.904], [3.572, 4.1, 20.036], [8.083, 7.717, 22.517], [5.362, 0.722, 22.712], [4.379, 3.142, 18.396], [8.127, 2.465, 24.471], [7.177, 2.096, 20.071], [0.437, 2.476, 24.53], [5.396, 1.554, 19.267], [2.21, 7.332, 20.58], [0.831, 7.406, 16.714], [9.116, 5.704, 18.061], [0.435, 9.478, 24.532], [6.835, 4.216, 24.098], [10.466, 9.357, 18.854], [8.592, 10.192, 18.629], [4.868, 0.025, 13.303], [0.313, 10.42, 14.438], [0.939, 6.049, 21.306], [8.083, 4.214, 22.513], [8.127, 9.462, 24.477], [5.362, 4.222, 22.708], [1.585, 7.727, 24.103], [0.112, 0.724, 22.714], [7.048, 10.237, 17.175], [2.832, 7.733, 22.516], [3.556, 9.256, 20.741], [0.071, 2.694, 14.248], [8.082, 0.713, 22.518], [5.362, 7.725, 22.71], [9.545, 2.777, 20.751], [7.695, 4.011, 20.412], [0.11, 7.726, 22.716], [4.247, 2.472, 22.998], [6.833, 7.717, 24.101], [0.372, 0.903, 19.207], [4.49, 2.424, 20.884], [1.583, 0.726, 24.106], [8.132, 5.961, 24.472], [9.498, 2.471, 23.0], [1.902, 2.672, 20.618], [5.686, 2.47, 24.525], [2.878, 9.478, 24.476], [9.946, 7.522, 15.237], [9.538, 1.665, 16.833], [0.556, 4.254, 20.543], [9.338, 9.209, 14.146], [2.052, 0.635, 20.495], [3.363, 0.592, 18.939], [5.131, 10.051, 16.528], [8.983, 1.725, 18.805], [2.833, 4.224, 22.512], [2.883, 5.977, 24.467], [2.88, 2.48, 24.474], [9.5, 5.97, 22.999], [1.728, 7.798, 18.664], [6.163, 4.814, 19.441], [3.818, 6.024, 20.784], [9.496, 9.473, 23.003], [6.832, 0.717, 24.103], [7.951, 9.649, 15.495], [5.689, 5.97, 24.522], [4.25, 5.973, 22.994], [1.915, 4.792, 19.216], [0.112, 4.221, 22.714], [9.046, 4.723, 14.768], [5.932, 10.066, 19.032], [1.588, 4.224, 24.101], [4.246, 9.474, 23.001], [5.685, 9.47, 24.529], [2.833, 0.731, 22.519], [10.404, 5.459, 12.335], [4.108, 9.098, 18.64], [7.556, 6.032, 16.844], [8.402, 2.688, 14.329], [9.636, 7.633, 18.19], [6.836, 1.623, 17.594], [7.736, 6.385, 14.737], [0.62, 4.76, 14.186], [0.856, 1.124, 16.018], [1.175, 7.82, 12.647], [0.781, 9.56, 17.028], [3.918, 9.523, 14.89], [9.077, 7.734, 12.658], [0.905, 9.337, 20.66], [5.946, 4.319, 17.322], [8.55, 3.732, 18.448], [0.759, 1.05, 11.243], [2.289, 3.424, 11.911], [2.556, 1.013, 12.52], [0.22, 5.505, 16.996]]}, "structure_after_r2SCAN": {"cell_angstrom": [10.5, 10.5, 30.0], "elements": "O O Si O O Si O O O O Si Si O Si O O Si Si Si O Si O O O Si Si O O O O Si Si O O O O Si O O O O O Si O Si Si O Si O O O O Si O O O O O O O O Si O Si Si Si O O Si O O O O O Hf O O O O O O Hf Hf Hf Hf O Hf Hf O O O O O O O Hf O Hf O O O O O O Hf O Hf Hf O O Hf O Hf O O O O O Hf Hf Hf O O Hf O O O Hf O O O Hf Hf O O Hf O O O O Hf Hf O O O Bi O Bi O O Bi Bi Bi O O Bi O O Bi O Bi O O O", "tags": "10011100110111100111001010010100011010000001010000110001011001111111010121122121211112211111222221211221122211222122111111112222111221221211222211111111111111111111", "positions_angstrom": [[2.716, 5.692, 11.937], [4.109, 6.675, 7.597], [1.584, 4.051, 8.121], [8.508, 10.272, 12.621], [5.529, 5.237, 11.929], [2.566, 4.494, 10.862], [2.352, 7.379, 5.844], [8.678, 5.124, 7.738], [4.257, 1.806, 10.646], [8.875, 3.136, 9.79], [1.629, 8.667, 6.565], [5.184, 4.389, 13.305], [9.268, 5.214, 19.912], [1.148, 8.236, 9.704], [3.854, 8.144, 12.406], [1.655, 8.47, 8.191], [7.398, 9.168, 8.654], [4.07, 6.254, 15.371], [7.552, 10.127, 11.349], [6.418, 3.408, 10.402], [3.836, 0.393, 6.422], [2.869, 3.189, 7.653], [4.652, 2.871, 13.002], [0.127, 3.354, 7.956], [2.6, 7.294, 11.82], [7.943, 5.652, 6.374], [7.91, 9.407, 5.554], [0.032, 7.093, 10.161], [6.96, 10.434, 7.733], [2.554, 7.604, 10.258], [5.672, 6.67, 8.017], [6.789, 10.482, 6.113], [5.194, 10.15, 5.872], [1.998, 1.112, 9.649], [0.683, 9.5, 10.582], [5.534, 3.272, 6.779], [10.324, 6.861, 11.772], [0.074, 8.82, 6.077], [6.182, 8.06, 8.713], [6.534, 6.389, 6.686], [7.602, 4.289, 5.501], [2.514, 9.981, 6.17], [3.943, 3.288, 6.423], [4.033, 9.875, 10.416], [9.007, 8.393, 6.279], [4.738, 9.438, 11.81], [3.984, 0.674, 8.028], [2.973, 6.073, 6.591], [8.116, 2.613, 7.404], [3.692, 1.853, 5.668], [2.579, 6.898, 15.462], [1.488, 4.455, 9.704], [9.042, 3.619, 8.252], [3.614, 4.779, 5.769], [7.008, 1.477, 5.468], [3.951, 4.372, 10.079], [8.846, 6.849, 5.727], [5.06, 7.462, 14.894], [4.03, 5.087, 14.224], [8.65, 8.45, 7.878], [5.913, 5.393, 8.985], [3.56, 0.735, 9.601], [7.208, 1.132, 10.872], [7.742, 2.656, 10.856], [3.541, 2.108, 12.074], [5.491, 4.675, 10.364], [6.5, 4.356, 14.254], [8.353, 3.051, 12.277], [7.038, 2.917, 6.238], [8.181, 9.508, 10.003], [1.665, 5.462, 7.342], [6.286, 9.109, 11.526], [0.499, 5.754, 24.188], [4.518, 5.641, 16.796], [3.63, 3.891, 19.707], [8.139, 7.496, 22.179], [5.418, 0.5, 22.374], [4.478, 2.93, 18.089], [8.183, 2.244, 24.134], [7.222, 1.92, 19.757], [0.493, 2.254, 24.193], [5.464, 1.332, 18.946], [2.27, 7.145, 20.266], [0.891, 7.225, 16.47], [9.154, 5.558, 17.811], [0.492, 9.257, 24.194], [6.891, 3.995, 23.761], [10.563, 9.216, 18.543], [8.687, 10.022, 18.374], [4.902, -0.171, 13.174], [0.399, 10.265, 14.058], [1.019, 5.835, 20.951], [8.139, 3.993, 22.176], [8.183, 9.24, 24.14], [5.418, 4.0, 22.371], [1.641, 7.506, 23.765], [0.168, 0.502, 22.377], [7.153, 10.008, 16.941], [2.889, 7.511, 22.178], [3.676, 9.055, 20.451], [0.105, 2.53, 14.082], [8.139, 0.492, 22.181], [5.418, 7.503, 22.373], [9.6, 2.569, 20.408], [7.739, 3.818, 20.11], [0.166, 7.505, 22.378], [4.303, 2.251, 22.66], [6.889, 7.496, 23.764], [0.475, 0.738, 18.878], [4.52, 2.176, 20.549], [1.639, 0.505, 23.768], [8.188, 5.74, 24.134], [9.554, 2.249, 22.662], [1.967, 2.47, 20.304], [5.742, 2.248, 24.188], [2.934, 9.256, 24.138], [10.011, 7.275, 14.975], [9.623, 1.462, 16.518], [0.619, 4.043, 20.206], [9.429, 9.004, 13.928], [2.164, 0.45, 20.16], [3.47, 0.336, 18.604], [5.221, 9.864, 16.319], [9.054, 1.556, 18.488], [2.89, 4.003, 22.175], [2.94, 5.755, 24.129], [2.937, 2.258, 24.137], [9.556, 5.749, 22.662], [1.858, 7.666, 18.343], [6.22, 4.652, 19.162], [3.872, 5.817, 20.456], [9.552, 9.252, 22.666], [6.888, 0.495, 23.765], [8.076, 9.321, 15.328], [5.746, 5.749, 24.185], [4.306, 5.752, 22.656], [1.985, 4.543, 18.866], [0.168, 4.0, 22.377], [9.075, 4.558, 14.655], [6.064, 9.847, 18.789], [1.644, 4.003, 23.763], [4.302, 9.252, 22.664], [5.741, 9.248, 24.192], [2.889, 0.509, 22.182], [10.371, 5.293, 12.18], [4.266, 8.828, 18.386], [7.569, 5.948, 16.654], [8.428, 2.522, 14.26], [9.737, 7.458, 17.971], [6.959, 1.406, 17.294], [7.781, 6.238, 14.528], [0.63, 4.627, 14.029], [0.944, 0.963, 15.659], [1.165, 7.592, 12.535], [0.794, 9.367, 16.675], [3.959, 9.31, 14.743], [9.062, 7.597, 12.449], [1.019, 9.154, 20.346], [6.016, 4.176, 17.052], [8.605, 3.565, 18.135], [0.783, 0.92, 11.346], [2.332, 3.234, 11.862], [2.604, 0.883, 12.578], [0.268, 5.329, 16.772]]}, "run_times": ["melt and quench of 2 cells with the learned potential PET-MAD, 64 runs (164 atoms): 2,056 to 6,137 s each on 4 vCPUs (AMD EPYC, Intel Xeon).", "r²SCAN relaxation, 128 runs (164 atoms): 102 to 1,683 s each on 16 vCPUs (AMD EPYC, Intel Xeon).", "HSE06 single point, 4 runs (164 atoms): 392 to 1,036 s each on 16 vCPUs (AMD EPYC, Intel Xeon)."]}